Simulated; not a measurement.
{"material": "amorphous SiO₂/largely crystalline HfO₂ with an oxide layer of 50% Ag and 50% Tl", "family": "dipole layers between amorphous silica and largely crystalline hafnia", "design": {"dopant": "Ag", "codopant": "Tl", "share": 50}, "added_cations_1e14_per_cm2": {"Ag": 3.63, "Tl": 3.63}, "method": "Learned potentials made this structure. NEP89 quenched the two films, and PET-MAD relaxed them, and then, with every mass set to 25 u, melted the middle of the stack at 5000 K, held it at 3200 K for 4.5 ps, cooled it to 1400 K in 9 ps and then to 100 K, and relaxed it. r²SCAN at 500 eV (PAW, Γ point, dipole correction) then relaxed it for up to 12 steps, towards 0.12 eV/Å. Atoms tagged 0 stayed where the potentials put them, and those tagged 2 moved as one body. The undoped stacks' and crystalline oxides' values were calculated beforehand in the DFT code, with the same PAW files. A threshold shift is the vacuum step of a blank, which is the same stack with a layer of HfO₂, less this stack's.", "check_against_measurements": "This method missed its check: for six elements, differences between mean shifts were 0.32 V off, where 0.25 was allowed and predicting no change gives 0.44. That supports a large change's direction, and not its size. The other quantities are unchecked. No measured shift was compared for Ag. No measured shift was compared for Tl.", "limits": "There is no silicon channel, gate metal or fixed charge, and the layer was put at the interface by hand. The potentials have no explicit long-range electrostatics. PET-MAD's energies favour large dipoles more than r²SCAN's do, so it probably exaggerates differences between layers. The slab's free faces can set its gap. The melt's height is fixed by an assumed volume for each oxide, which the added thickness mostly repeats.", "note": "This is one small glass. Its step scatters from glass to glass by 0.6 to 1.2 V, depending on the layer, so only the mean of many is a prediction. A state's shares are as the DFT code divides it among the atoms, and another division would give other shares.", "zero_of_the_shifts": "The blank only adds HfO₂ to HfO₂, which should shift nothing, yet its vacuum step lies 0.26 ± 0.05 V from that of the stack with no layer, for an unknown cause. So the zero of these shifts is unsure by about that much, and those from the blank were mostly more negative than the measured ones.", "threshold_shift_of_all_cells_V": {"mean": -0.949, "standard_error": 0.081, "cells": 123, "mean_from_the_stack_with_no_layer": -0.672}, "r2SCAN": {"vacuum_step_hafnia_less_silica_eV": -1.538, "slab_gap_eV": 2.713, "highest_filled_state_shares": {"O": 0.59, "Si": 0.02, "Hf": 0.01, "Tl": 0.02, "Ag": 0.36}, "lowest_empty_state_shares": {"O": 0.39, "Si": 0.02, "Hf": 0.29, "Tl": 0.18, "Ag": 0.12}, "threshold_shift_V": 0.115, "largest_force_left_eV_per_angstrom": 0.081, "dopants": {"Ag": {"effective_coordination_number": 2.39, "oxygen_bond_angstrom": 2.253, "share_of_its_oxygens_on_Si": 0.62, "share_of_its_oxygens_on_Hf": 0.38}, "Tl": {"effective_coordination_number": 4.32, "oxygen_bond_angstrom": 2.738, "share_of_its_oxygens_on_Si": 0.42, "share_of_its_oxygens_on_Hf": 0.74}}, "Si_O_Si_bridges": 43, "oxygens_on_one_Si": 10, "O_O_bonds": 0}, "structure_from_the_learned_potentials": {"cell_angstrom": [10.5, 10.5, 29.0], "elements": "O O Si O O O O O O Si Si O Si Si Si O O O Si O O O Si O O O Si Si O O Si O O O Si O Si O O Si O O O O O Si O Si O Si Si O O Si Si Si O O O O O Si O O O O Si Si O O O O Hf Hf O Hf O O Hf O Hf O O Hf Hf O Hf O Hf O O O O O O Hf O O O O O Hf O Hf O O Hf Hf O O Hf O O O O O O O O O Hf O O O O Hf O O Hf Hf Hf O O Hf O Hf Hf O O O O O Hf O O Tl O Ag Tl Tl Ag O Tl Ag Ag O", "tags": "100001000111110101000100000111101001000111011101100111001001000100101010111212121111222121222211111122111121212122212122121122121111222222221122111111111111", "positions_angstrom": [[5.074, 4.45, 10.266], [2.27, 1.735, 8.542], [4.449, 5.534, 6.344], [8.019, 7.15, 5.351], [8.524, 3.012, 6.576], [0.033, 5.06, 10.689], [5.318, 6.712, 5.603], [0.569, 9.319, 8.791], [6.514, 10.289, 7.842], [3.007, 0.818, 9.722], [3.961, 5.196, 11.184], [6.146, 8.116, 9.988], [9.238, 4.855, 16.3], [6.087, 9.505, 13.479], [6.81, 8.898, 8.659], [9.138, 3.253, 16.617], [5.598, 1.404, 5.978], [8.331, 9.103, 9.287], [6.651, 0.181, 6.243], [6.735, 7.722, 7.549], [9.37, 0.597, 7.995], [6.025, 0.304, 12.462], [8.494, 4.187, 7.688], [1.124, 5.967, 8.467], [9.398, 8.479, 7.042], [2.342, 7.92, 7.32], [1.857, 1.486, 6.954], [9.735, 3.699, 10.305], [4.397, 1.28, 10.511], [3.71, 4.452, 12.589], [0.886, 1.546, 11.885], [7.057, 4.287, 8.389], [4.062, 1.912, 13.135], [2.818, 5.676, 6.25], [5.484, 4.293, 8.733], [2.863, 3.617, 14.911], [4.62, 2.615, 6.476], [8.17, 0.663, 5.807], [8.886, 5.684, 7.272], [6.102, 7.194, 11.376], [4.599, 9.204, 14.058], [6.871, 5.757, 11.714], [1.88, 10.378, 6.722], [4.515, 6.721, 11.477], [1.631, 2.704, 12.77], [1.245, 6.001, 10.109], [4.791, 5.529, 7.939], [3.056, 3.176, 13.38], [6.533, 8.194, 12.58], [1.972, 9.331, 7.955], [1.638, 6.504, 7.0], [8.201, 3.785, 10.725], [0.126, 0.462, 12.794], [7.283, 4.093, 11.997], [9.27, 1.555, 6.672], [6.573, 7.714, 5.929], [1.344, 7.379, 10.907], [0.367, 1.914, 6.395], [4.869, 4.063, 5.744], [10.418, 2.37, 10.887], [4.868, 2.918, 8.078], [9.285, 6.987, 6.39], [3.149, 9.836, 8.947], [6.142, 2.897, 11.956], [9.59, 3.572, 8.716], [6.321, 9.27, 5.457], [5.17, 1.602, 11.969], [9.541, 9.507, 8.298], [1.961, 0.72, 10.959], [3.066, 2.214, 6.156], [2.618, 5.166, 10.343], [0.346, 6.641, 5.998], [4.834, 4.425, 19.534], [10.123, 7.391, 18.001], [1.341, 0.759, 17.998], [3.058, 0.809, 22.112], [10.098, 8.592, 19.618], [8.308, 9.901, 21.633], [2.981, 2.035, 18.381], [6.557, 7.496, 23.646], [8.184, 4.66, 19.512], [8.159, 3.96, 13.307], [10.027, 5.803, 20.063], [8.556, 9.737, 16.235], [10.058, 6.056, 22.123], [3.054, 4.682, 23.596], [8.311, 3.392, 23.219], [7.184, 9.678, 14.71], [4.809, 8.644, 23.217], [3.352, 6.308, 16.579], [1.309, 7.173, 21.83], [4.807, 1.927, 21.826], [4.808, 7.175, 21.828], [3.056, 9.933, 23.58], [6.532, 0.088, 19.945], [8.403, 9.91, 19.494], [8.378, 0.639, 17.855], [9.846, 3.292, 19.31], [4.822, 8.338, 18.154], [6.626, 3.47, 19.009], [10.056, 7.495, 23.646], [3.058, 6.056, 22.123], [2.985, 8.706, 19.88], [1.045, 4.421, 19.548], [1.394, 3.261, 17.694], [4.436, 0.701, 17.83], [6.557, 6.059, 22.12], [10.059, 1.83, 17.768], [10.062, 2.242, 23.639], [4.078, 3.734, 17.699], [8.308, 8.646, 23.218], [9.917, 0.663, 15.884], [8.313, 4.651, 21.64], [1.312, 1.926, 21.821], [1.304, 9.898, 21.632], [8.946, 5.605, 17.796], [6.56, 9.938, 23.589], [1.443, 8.448, 17.877], [4.813, 9.899, 21.634], [10.063, 4.685, 23.597], [1.302, 9.797, 19.492], [3.058, 2.239, 23.646], [6.505, 5.779, 19.994], [9.891, 8.281, 16.153], [4.804, 4.649, 21.64], [4.807, 3.392, 23.221], [8.13, 5.546, 15.405], [6.558, 4.685, 23.591], [3.084, 7.289, 18.349], [4.678, 9.876, 19.418], [2.18, 4.739, 16.421], [3.42, 5.931, 19.822], [8.307, 7.175, 21.829], [10.06, 0.807, 22.113], [6.558, 2.245, 23.642], [1.308, 8.642, 23.217], [6.558, 0.81, 22.114], [3.06, 7.493, 23.649], [10.057, 9.936, 23.588], [8.309, 1.926, 21.826], [8.174, 8.572, 17.968], [2.941, 3.349, 19.909], [1.311, 3.391, 23.219], [1.308, 4.647, 21.638], [1.298, 5.891, 18.185], [9.262, 6.287, 13.434], [10.049, 0.628, 19.901], [0.396, 9.02, 11.863], [6.059, 6.888, 16.028], [6.279, 2.658, 16.557], [3.057, 8.437, 12.464], [0.286, 5.174, 15.819], [1.337, 9.73, 15.117], [4.419, 10.158, 15.957], [9.186, 2.152, 14.123], [3.048, 0.686, 19.984]]}, "structure_after_r2SCAN": {"cell_angstrom": [10.5, 10.5, 29.0], "elements": "O O Si O O O O O O Si Si O Si Si Si O O O Si O O O Si O O O Si Si O O Si O O O Si O Si O O Si O O O O O Si O Si O Si Si O O Si Si Si O O O O O Si O O O O Si Si O O O O Hf Hf O Hf O O Hf O Hf O O Hf Hf O Hf O Hf O O O O O O Hf O O O O O Hf O Hf O O Hf Hf O O Hf O O O O O O O O O Hf O O O O Hf O O Hf Hf Hf O O Hf O Hf Hf O O O O O Hf O O Tl O Ag Tl Tl Ag O Tl Ag Ag O", "tags": "100001000111110101000100000111101001000111011101100111001001000100101010111212121111222121222211111122111121212122212122121122121111222222221122111111111111", "positions_angstrom": [[5.037, 4.412, 10.258], [2.27, 1.735, 8.542], [4.449, 5.534, 6.344], [8.019, 7.15, 5.351], [8.524, 3.012, 6.576], [-0.038, 5.026, 10.697], [5.318, 6.712, 5.603], [0.569, 9.319, 8.791], [6.514, 10.289, 7.842], [2.942, 0.813, 9.73], [3.882, 5.164, 11.119], [6.088, 8.163, 9.955], [8.621, 5.123, 15.924], [5.689, 9.553, 13.29], [6.81, 8.898, 8.659], [8.462, 3.547, 16.336], [5.598, 1.404, 5.978], [8.333, 9.089, 9.289], [6.651, 0.181, 6.243], [6.735, 7.722, 7.549], [9.37, 0.597, 7.995], [5.821, 0.356, 12.32], [8.494, 4.187, 7.688], [1.124, 5.967, 8.467], [9.398, 8.479, 7.042], [2.342, 7.92, 7.32], [1.857, 1.486, 6.954], [9.651, 3.672, 10.308], [4.24, 1.443, 10.535], [3.599, 4.49, 12.555], [0.765, 1.471, 11.798], [7.057, 4.287, 8.389], [3.96, 2.018, 13.192], [2.818, 5.676, 6.25], [5.484, 4.293, 8.733], [2.434, 3.758, 14.763], [4.62, 2.615, 6.476], [8.17, 0.663, 5.807], [8.886, 5.684, 7.272], [5.972, 7.21, 11.3], [4.163, 9.263, 13.732], [6.814, 5.819, 11.616], [1.88, 10.378, 6.722], [4.413, 6.694, 11.342], [1.536, 2.659, 12.606], [1.189, 5.938, 10.1], [4.791, 5.529, 7.939], [2.864, 3.237, 13.308], [6.278, 8.22, 12.531], [1.972, 9.331, 7.955], [1.638, 6.504, 7.0], [8.097, 3.745, 10.678], [-0.031, 0.43, 12.726], [7.228, 4.176, 11.953], [9.27, 1.555, 6.672], [6.573, 7.714, 5.929], [1.294, 7.32, 10.89], [0.367, 1.914, 6.395], [4.869, 4.063, 5.744], [10.283, 2.295, 10.823], [4.868, 2.918, 8.078], [9.285, 6.987, 6.39], [3.149, 9.836, 8.947], [6.07, 2.986, 12.05], [9.59, 3.572, 8.716], [6.321, 9.27, 5.457], [5.035, 1.732, 11.976], [9.541, 9.507, 8.298], [1.839, 0.62, 10.902], [3.066, 2.214, 6.156], [2.54, 5.057, 10.29], [0.346, 6.641, 5.998], [4.181, 4.792, 19.18], [9.498, 7.661, 17.761], [0.739, 1.084, 17.677], [2.408, 1.188, 21.741], [9.472, 8.954, 19.33], [7.658, 10.28, 21.262], [2.346, 2.384, 18.037], [5.907, 7.875, 23.275], [7.531, 4.985, 19.133], [8.216, 4.15, 13.193], [9.378, 6.196, 19.666], [8.067, 9.964, 15.96], [9.408, 6.436, 21.752], [2.404, 5.062, 23.226], [7.662, 3.771, 22.848], [6.637, 9.788, 14.602], [4.16, 9.023, 22.846], [2.672, 6.676, 16.175], [0.66, 7.552, 21.46], [4.157, 2.306, 21.455], [4.159, 7.554, 21.457], [2.406, 10.312, 23.209], [5.892, 0.446, 19.575], [7.763, 10.24, 19.147], [7.757, 0.934, 17.496], [9.196, 3.643, 19.009], [4.171, 8.733, 17.747], [5.964, 3.805, 18.666], [9.407, 7.874, 23.275], [2.408, 6.435, 21.752], [2.373, 9.059, 19.52], [0.401, 4.749, 19.195], [0.731, 3.574, 17.377], [3.815, 1.089, 17.472], [5.907, 6.438, 21.749], [9.44, 2.138, 17.473], [9.412, 2.621, 23.269], [3.385, 4.142, 17.362], [7.658, 9.026, 22.847], [9.438, 0.907, 15.638], [7.663, 5.03, 21.269], [0.662, 2.306, 21.45], [0.654, 10.277, 21.262], [8.316, 5.894, 17.413], [5.91, 10.318, 23.218], [0.79, 8.758, 17.586], [4.164, 10.278, 21.263], [9.413, 5.064, 23.226], [0.676, 10.127, 19.152], [2.408, 2.618, 23.275], [5.87, 6.142, 19.616], [9.331, 8.472, 15.862], [4.154, 5.028, 21.27], [4.158, 3.771, 22.85], [7.569, 5.883, 15.003], [5.909, 5.064, 23.22], [2.459, 7.651, 17.963], [4.041, 10.25, 19.047], [1.612, 5.029, 16.1], [2.8, 6.311, 19.451], [7.657, 7.555, 21.458], [9.41, 1.186, 21.742], [5.908, 2.624, 23.271], [0.658, 9.021, 22.846], [5.908, 1.189, 21.743], [2.411, 7.872, 23.278], [9.408, 10.316, 23.217], [7.66, 2.306, 21.455], [7.585, 8.843, 17.675], [2.299, 3.696, 19.579], [0.661, 3.77, 22.848], [0.658, 5.026, 21.267], [0.695, 6.188, 17.83], [9.038, 6.657, 13.289], [9.398, 0.996, 19.527], [0.036, 8.894, 11.826], [5.479, 7.106, 15.721], [5.689, 2.804, 16.282], [2.731, 8.314, 12.306], [-0.309, 5.369, 15.448], [0.937, 10.022, 14.945], [3.831, 10.322, 15.64], [8.973, 2.271, 13.914], [2.422, 1.046, 19.629]]}, "run_times": ["melt and quench of 2 cells with the learned potential PET-MAD, 64 runs (156 atoms): 1,989 to 6,281 s each on 4 vCPUs (AMD EPYC, Intel Xeon).", "r²SCAN relaxation, 124 runs (156 atoms): 122 to 889 s each on 16 vCPUs (AMD EPYC, Intel Xeon).", "HSE06 single point, 4 runs (156 atoms): 450 to 810 s each on 16 vCPUs (AMD EPYC, Intel Xeon)."]}